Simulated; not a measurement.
{"material": "amorphous Dy₂Si₂O₇ on SiGe₃", "family": "amorphous insulators on silicon, germanium and other cubic channels", "design": {"channel": "SiGe3", "host": "Dy", "guest": "Si", "share": 0.5, "nitrogen": 0}, "what": "one periodic stack of amorphous Dy₂Si₂O₇ and SiGe₃(001), with two interfaces", "formula": "Dy22Ge64O93Si46", "method": "A stack is periodic, with two abrupt interfaces on SiGe₃(001), and has no native oxide, interlayer, hydrogen or fixed charge. The insulator has just enough extra anions to take the electrons of the faces' cut bonds. The channel is an unstrained, ordered cell of eight atoms, and not a random alloy. The insulator was melted and quenched between the faces by the learned potential PET-MAD, with every mass set to 25 u, under restraints that keep the channel whole, its back bonds free of anions, the anions apart and the film unpolarised. Then r²SCAN relaxed it for up to about eight steps at one k-point, with the channel's inner planes held, and lined up the two sides by the potentials at their atoms. The insulator's edges are medians over 6 cells of the glass alone, which PET-MAD quenched and r²SCAN relaxed. They are from PBE0 with 1/ε∞ of exact exchange, in one snapshot of PET-MAD's zero-point and 300 K vibrations. The channel's edges are HSE06's at r²SCAN's lattice, with the valence edge raised as spin–orbit coupling raises r²SCAN's. The code is our DFT code, but for the channel's lattice and spin–orbit shift and the glass's ε∞, which are VASP's.", "check_against_measurements": {"summary": "This method failed its check, against internal photoemission from one group on 12 channels and photoemission from seven groups on silicon. Between channels, a change in the insulator's conduction edge over the channel's valence edge was 0.68 eV off (root mean square), where 0.5 was allowed and predicting no change gives 0.70. A change of insulator was 0.69 eV off for electrons, against 0.64, and 0.87 for holes, against 0.92. Without silica, both were about twice as far off as predicting no change. Against internal photoemission, the conduction edges of insulators other than silica lay 0.5 eV too low on silicon, on average, and 0.5 eV too high on germanium. Barriers for holes were 0.7 eV too high on average, and Al₂O₃'s and HfO₂'s on silicon 0.9 to 2.3 eV too high. Nine of the alloy channels weren't compared, SiGe among them. The channel's gap, which the barrier for electrons subtracts, is unchecked, as are the density, the permittivity and the bonds.", "properties": {}}, "known_limit": "Where our DFT code holds a lanthanide's 4f shell in the core, it uses pslibrary's PAW files with an added f projector. That projector was set by agreement with VASP, so a repeat in VASP isn't wholly independent.", "caveats": ["The potential feels no long-range field, and it sets where the ions near the interface end up, and so the interface's dipole. Melting eight pairs again in r²SCAN moved their mean barriers by up to 0.7 eV, and the standard errors leave that out.", "A stack has a gap if r²SCAN gives it over 0.3 eV at its one k-point. The others are averaged in, and the mean is unsound if they are the majority.", "The learned potential treated Dy as Y. DFT has Dy with its 4f shell in the core, so the edges leave out any 4f levels.", "By our own rule, a cell is partly crystallised if its cations' strongest Bragg peak is over half a perfect crystal's. Glassy ones have 0.15 to 0.4 of it, and some lie between.", "The hybrid's gaps of these glasses can miss those of real films by about 2 eV either way. Silica's is 9.9 eV against a measured 8.9 (Afanas'ev and Stesmans, 2000)."], "this_stack": {"electron_barrier_ev": 3.901, "hole_barrier_ev": 2.541, "r2scan_gap_at_one_k_point_ev": 0.198}, "mean_of_all_stacks": {"electron_barrier_ev": 3.109, "hole_barrier_ev": 3.332, "percent_with_a_gap": 90.0}, "partly_crystallised": false, "strongest_bragg_peak_of_the_cations": 0.304, "mean_atom_of_the_channel_faces": {"bonds_to_insulator_anions": 1.938, "bonds_to_insulator_cations": 0.0, "bonds_along_the_face": 0.125, "share_with_under_four_bonds": 0.0}, "largest_force_left_ev_angstrom": 0.102, "quench_ps": 14.1, "structure_from_learned_potential": {"lattice_angstrom": [[11.229, 0.0, 0.0], [0.0, 11.229, 0.0], [0.0, 0.0, 31.844]], "sites_fractional": [["Ge", 0.0077, 0.0096, 0.4255], ["Ge", 0.1973, 0.2301, 0.4437], ["Ge", 0.9281, 0.4571, 0.4453], ["Ge", 0.2849, 0.7792, 0.4381], ["Ge", 0.4785, 0.0049, 0.437], ["Ge", 0.7855, 0.2725, 0.4307], ["Ge", 0.511, 0.4948, 0.4411], ["Ge", 0.794, 0.8032, 0.4397], ["Ge", 0.3543, 0.1349, 0.3963], ["Ge", 0.3889, 0.6283, 0.3967], ["Ge", 0.8829, 0.1365, 0.3846], ["Ge", 0.8668, 0.6263, 0.3979], ["Si", 0.1104, 0.389, 0.4014], ["Si", 0.1381, 0.8735, 0.3921], ["Si", 0.6268, 0.3726, 0.3938], ["Si", 0.6338, 0.8948, 0.3981], ["Si", 0.2503, 0.0015, 0.3507], ["Si", 0.2496, 0.503, 0.3567], ["Si", 0.7504, 0.0047, 0.3508], ["Si", 0.7467, 0.5016, 0.3526], ["Ge", 0.0149, 0.2656, 0.3494], ["Ge", 0.0033, 0.7458, 0.3536], ["Ge", 0.497, 0.2495, 0.3535], ["Ge", 0.5119, 0.759, 0.3542], ["Ge", 0.1264, 0.1236, 0.3086], ["Ge", 0.3736, 0.3764, 0.3086], ["Ge", 0.1264, 0.6236, 0.3086], ["Ge", 0.3736, 0.8764, 0.3086], ["Ge", 0.6264, 0.1236, 0.3086], ["Ge", 0.8736, 0.3764, 0.3086], ["Ge", 0.6264, 0.6236, 0.3086], ["Ge", 0.8736, 0.8764, 0.3086], ["Ge", 0.0014, 0.9986, 0.2635], ["Ge", 0.2486, 0.2514, 0.2635], ["Ge", 0.0014, 0.4986, 0.2635], ["Ge", 0.2486, 0.7514, 0.2635], ["Ge", 0.5014, 0.9986, 0.2635], ["Ge", 0.7486, 0.2514, 0.2635], ["Ge", 0.5014, 0.4986, 0.2635], ["Ge", 0.7486, 0.7514, 0.2635], ["Ge", 0.3736, 0.1236, 0.2194], ["Ge", 0.3736, 0.6236, 0.2194], ["Ge", 0.8736, 0.1236, 0.2194], ["Ge", 0.8736, 0.6236, 0.2194], ["Si", 0.1264, 0.3764, 0.2194], ["Si", 0.1264, 0.8764, 0.2194], ["Si", 0.6264, 0.3764, 0.2194], ["Si", 0.6264, 0.8764, 0.2194], ["Si", 0.2486, 0.9986, 0.1763], ["Si", 0.2486, 0.4986, 0.1763], ["Si", 0.7486, 0.9986, 0.1763], ["Si", 0.7486, 0.4986, 0.1763], ["Ge", 0.0014, 0.2514, 0.1763], ["Ge", 0.0014, 0.7514, 0.1763], ["Ge", 0.5014, 0.2514, 0.1763], ["Ge", 0.5014, 0.7514, 0.1763], ["Ge", 0.1264, 0.1236, 0.1322], ["Ge", 0.3736, 0.3764, 0.1322], ["Ge", 0.1264, 0.6236, 0.1322], ["Ge", 0.3736, 0.8764, 0.1322], ["Ge", 0.6264, 0.1236, 0.1322], ["Ge", 0.8736, 0.3764, 0.1322], ["Ge", 0.6264, 0.6236, 0.1322], ["Ge", 0.8736, 0.8764, 0.1322], ["Ge", 0.0057, 0.0003, 0.0847], ["Ge", 0.2476, 0.2468, 0.0882], ["Ge", 0.9963, 0.5072, 0.0855], ["Ge", 0.2498, 0.7499, 0.0838], ["Ge", 0.5085, 0.994, 0.0867], ["Ge", 0.7509, 0.2456, 0.0857], ["Ge", 0.5069, 0.5035, 0.0843], ["Ge", 0.7517, 0.7452, 0.0851], ["Ge", 0.3707, 0.1124, 0.0464], ["Ge", 0.3807, 0.6259, 0.0373], ["Ge", 0.8747, 0.1198, 0.0387], ["Ge", 0.8532, 0.6067, 0.0365], ["Si", 0.1313, 0.3801, 0.0465], ["Si", 0.1286, 0.8779, 0.0383], ["Si", 0.6357, 0.3755, 0.0411], ["Si", 0.6302, 0.8716, 0.0398], ["Si", 0.2776, 0.981, 0.9972], ["Si", 0.2745, 0.4689, 0.0023], ["Si", 0.7741, 0.9664, 0.9966], ["Si", 0.7463, 0.3969, 0.9782], ["Ge", 0.9876, 0.2823, 0.0008], ["Ge", 0.9768, 0.7617, 0.9994], ["Ge", 0.474, 0.2651, 0.0067], ["Ge", 0.4867, 0.7754, 0.9883], ["Si", 0.3173, 0.397, 0.5084], ["O", 0.628, 0.528, 0.8384], ["Dy", 0.5944, 0.5559, 0.7114], ["O", 0.3964, 0.2047, 0.8415], ["Si", 0.2298, 0.9155, 0.8023], ["O", 0.9303, 0.5078, 0.4969], ["O", 0.6741, 0.264, 0.5224], ["O", 0.5662, 0.3339, 0.607], ["O", 0.2932, 0.7495, 0.7272], ["Si", 0.998, 0.4617, 0.804], ["O", 0.7503, 0.5292, 0.7467], ["O", 0.261, 0.796, 0.829], ["O", 0.0507, 0.7147, 0.9528], ["O", 0.1522, 0.3099, 0.5983], ["O", 0.7367, 0.1419, 0.4591], ["O", 0.1701, 0.0984, 0.6437], ["O", 0.4815, 0.2045, 0.7515], ["O", 0.6597, 0.0335, 0.5316], ["O", 0.8008, 0.329, 0.864], ["O", 0.6247, 0.7573, 0.5567], ["O", 0.3854, 0.8901, 0.4575], ["Dy", 0.4688, 0.8495, 0.7376], ["Si", 0.7123, 0.0361, 0.5793], ["Dy", 0.7998, 0.1095, 0.732], ["O", 0.0527, 0.3743, 0.84], ["Dy", 0.2083, 0.2461, 0.8256], ["O", 0.9944, 0.7566, 0.8573], ["Si", 0.7374, 0.787, 0.5858], ["O", 0.3726, 0.8917, 0.9726], ["O", 0.3661, 0.3673, 0.9833], ["O", 0.8538, 0.5925, 0.9037], ["O", 0.7007, 0.1827, 0.8119], ["O", 0.0907, 0.5607, 0.786], ["O", 0.2557, 0.6938, 0.9091], ["O", 0.8918, 0.9454, 0.7979], ["O", 0.0526, 0.0115, 0.9233], ["O", 0.6191, 0.5446, 0.584], ["O", 0.8976, 0.7786, 0.6616], ["O", 0.1237, 0.8734, 0.7678], ["O", 0.783, 0.3935, 0.5804], ["O", 0.6791, 0.7733, 0.6332], ["O", 0.6747, 0.4784, 0.9466], ["O", 0.4513, 0.9784, 0.8707], ["O", 0.1319, 0.7124, 0.5555], ["O", 0.2011, 0.188, 0.8944], ["Si", 0.6696, 0.4343, 0.611], ["Dy", 0.7408, 0.7916, 0.7807], ["O", 0.9282, 0.774, 0.748], ["O", 0.218, 0.7055, 0.4795], ["Dy", 0.5107, 0.0816, 0.8067], ["O", 0.241, 0.0845, 0.9624], ["O", 0.8441, 0.6947, 0.5756], ["Dy", 0.2265, 0.5861, 0.8394], ["O", 0.9165, 0.2747, 0.5288], ["Si", 0.5726, 0.2586, 0.7172], ["Si", 0.2269, 0.2225, 0.6305], ["Si", 0.6056, 0.0185, 0.6645], ["O", 0.2042, 0.6777, 0.6548], ["Dy", 0.658, 0.6132, 0.9001], ["O", 0.3712, 0.48, 0.6139], ["O", 0.7956, 0.92, 0.5831], ["Si", 0.8868, 0.6655, 0.8604], ["O", 0.6144, 0.5367, 0.477], ["Dy", 0.0484, 0.4037, 0.5494], ["O", 0.2214, 0.2992, 0.6758], ["O", 0.8696, 0.1027, 0.8687], ["O", 0.4064, 0.3576, 0.5448], ["O", 0.6069, 0.0294, 0.6137], ["Dy", 0.8659, 0.4178, 0.7046], ["Dy", 0.0176, 0.7062, 0.6096], ["Si", 0.9816, 0.9036, 0.761], ["Si", 0.2378, 0.6602, 0.5287], ["O", 0.6232, 0.9476, 0.77], ["O", 0.8959, 0.4034, 0.9752], ["Dy", 0.1007, 0.1548, 0.7061], ["O", 0.7647, 0.7437, 0.4866], ["O", 0.7031, 0.2925, 0.737], ["Si", 0.3156, 0.6595, 0.6885], ["Dy", 0.482, 0.6707, 0.5984], ["O", 0.0473, 0.2431, 0.9496], ["Dy", 0.7354, 0.5949, 0.5262], ["O", 0.2202, 0.2912, 0.4953], ["O", 0.5565, 0.7024, 0.7807], ["O", 0.6897, 0.7515, 0.7125], ["O", 0.5066, 0.3724, 0.6978], ["O", 0.1961, 0.5306, 0.9662], ["O", 0.1587, 0.017, 0.8292], ["Dy", 0.3916, 0.1344, 0.9014], ["Si", 0.7626, 0.1889, 0.8583], ["O", 0.4521, 0.6736, 0.6721], ["Si", 0.1258, 0.1279, 0.9319], ["O", 0.7601, 0.7319, 0.8493], ["O", 0.0972, 0.5415, 0.8944], ["Dy", 0.9493, 0.4116, 0.8996], ["O", 0.023, 0.5243, 0.6918], ["O", 0.034, 0.5214, 0.6007], ["O", 0.9096, 0.909, 0.4509], ["O", 0.0968, 0.1115, 0.4561], ["O", 0.4999, 0.4865, 0.7723], ["O", 0.386, 0.4195, 0.4641], ["Si", 0.7636, 0.8103, 0.674], ["Dy", 0.9906, 0.9543, 0.8622], ["Si", 0.425, 0.3551, 0.5969], ["O", 0.7417, 0.2564, 0.9613], ["O", 0.7136, 0.4679, 0.6577], ["O", 0.897, 0.5449, 0.8289], ["O", 0.2829, 0.4238, 0.8098], ["O", 0.6469, 0.1616, 0.8914], ["O", 0.9228, 0.3816, 0.7722], ["Dy", 0.3939, 0.801, 0.8831], ["O", 0.8677, 0.8687, 0.9784], ["Dy", 0.7304, 0.3992, 0.7983], ["O", 0.9196, 0.2276, 0.7002], ["Si", 0.6561, 0.1568, 0.942], ["O", 0.7014, 0.0273, 0.9573], ["Dy", 0.339, 0.3665, 0.7446], ["Si", 0.1473, 0.6271, 0.9316], ["Si", 0.5214, 0.5847, 0.8092], ["O", 0.5133, 0.1142, 0.4763], ["O", 0.3527, 0.9627, 0.7798], ["O", 0.4291, 0.6304, 0.8458], ["O", 0.3691, 0.6811, 0.5455], ["Si", 0.7944, 0.2698, 0.5534], ["O", 0.7871, 0.1571, 0.5851], ["O", 0.495, 0.9476, 0.6813], ["O", 0.3638, 0.2316, 0.6132], ["Si", 0.6423, 0.1397, 0.4983], ["O", 0.9737, 0.0079, 0.7262], ["O", 0.5315, 0.7381, 0.9356], ["O", 0.2847, 0.527, 0.7069], ["Dy", 0.0877, 0.6692, 0.7285], ["O", 0.7383, 0.9601, 0.6796], ["O", 0.2246, 0.5057, 0.5221], ["O", 0.6241, 0.1505, 0.686], ["O", 0.5187, 0.1872, 0.9571], ["Dy", 0.1732, 0.4715, 0.6467], ["O", 0.2004, 0.2265, 0.7587]]}, "structure_after_r2scan": {"lattice_angstrom": [[11.229, 0.0, 0.0], [0.0, 11.229, 0.0], [0.0, 0.0, 31.844]], "sites_fractional": [["Ge", 0.0042, 0.0053, 0.4292], ["Ge", 0.1936, 0.2225, 0.4465], ["Ge", 0.9242, 0.4519, 0.4479], ["Ge", 0.282, 0.7751, 0.4412], ["Ge", 0.4757, 0.9972, 0.4418], ["Ge", 0.7825, 0.268, 0.4328], ["Ge", 0.5062, 0.4886, 0.4429], ["Ge", 0.7949, 0.7988, 0.4449], ["Ge", 0.3559, 0.1296, 0.3983], ["Ge", 0.3869, 0.6265, 0.3986], ["Ge", 0.8807, 0.1325, 0.3866], ["Ge", 0.8683, 0.6231, 0.3992], ["Si", 0.1099, 0.3844, 0.4021], ["Si", 0.136, 0.8712, 0.3947], ["Si", 0.6244, 0.3696, 0.3955], ["Si", 0.6329, 0.8891, 0.4002], ["Si", 0.2483, 0.9992, 0.3522], ["Si", 0.2489, 0.5017, 0.3575], ["Si", 0.7482, 0.0015, 0.3523], ["Si", 0.7455, 0.5001, 0.3537], ["Ge", 0.0123, 0.2619, 0.3505], ["Ge", 0.002, 0.7452, 0.3549], ["Ge", 0.4953, 0.2476, 0.3543], ["Ge", 0.5099, 0.7567, 0.3552], ["Ge", 0.1264, 0.1236, 0.3086], ["Ge", 0.3736, 0.3764, 0.3086], ["Ge", 0.1264, 0.6236, 0.3086], ["Ge", 0.3736, 0.8764, 0.3086], ["Ge", 0.6264, 0.1236, 0.3086], ["Ge", 0.8736, 0.3764, 0.3086], ["Ge", 0.6264, 0.6236, 0.3086], ["Ge", 0.8736, 0.8764, 0.3086], ["Ge", 0.0014, 0.9986, 0.2635], ["Ge", 0.2486, 0.2514, 0.2635], ["Ge", 0.0014, 0.4986, 0.2635], ["Ge", 0.2486, 0.7514, 0.2635], ["Ge", 0.5014, 0.9986, 0.2635], ["Ge", 0.7486, 0.2514, 0.2635], ["Ge", 0.5014, 0.4986, 0.2635], ["Ge", 0.7486, 0.7514, 0.2635], ["Ge", 0.3736, 0.1236, 0.2194], ["Ge", 0.3736, 0.6236, 0.2194], ["Ge", 0.8736, 0.1236, 0.2194], ["Ge", 0.8736, 0.6236, 0.2194], ["Si", 0.1264, 0.3764, 0.2194], ["Si", 0.1264, 0.8764, 0.2194], ["Si", 0.6264, 0.3764, 0.2194], ["Si", 0.6264, 0.8764, 0.2194], ["Si", 0.2486, 0.9986, 0.1763], ["Si", 0.2486, 0.4986, 0.1763], ["Si", 0.7486, 0.9986, 0.1763], ["Si", 0.7486, 0.4986, 0.1763], ["Ge", 0.0014, 0.2514, 0.1763], ["Ge", 0.0014, 0.7514, 0.1763], ["Ge", 0.5014, 0.2514, 0.1763], ["Ge", 0.5014, 0.7514, 0.1763], ["Ge", 0.1264, 0.1236, 0.1322], ["Ge", 0.3736, 0.3764, 0.1322], ["Ge", 0.1264, 0.6236, 0.1322], ["Ge", 0.3736, 0.8764, 0.1322], ["Ge", 0.6264, 0.1236, 0.1322], ["Ge", 0.8736, 0.3764, 0.1322], ["Ge", 0.6264, 0.6236, 0.1322], ["Ge", 0.8736, 0.8764, 0.1322], ["Ge", 0.0038, 0.0009, 0.0859], ["Ge", 0.2442, 0.2492, 0.0897], ["Ge", 0.9934, 0.5082, 0.0864], ["Ge", 0.2491, 0.7497, 0.0852], ["Ge", 0.5059, 0.9948, 0.0879], ["Ge", 0.7497, 0.2458, 0.087], ["Ge", 0.5043, 0.5044, 0.0853], ["Ge", 0.7508, 0.7448, 0.0864], ["Ge", 0.3636, 0.1118, 0.049], ["Ge", 0.3749, 0.6237, 0.0383], ["Ge", 0.8706, 0.1186, 0.0397], ["Ge", 0.8465, 0.6029, 0.0374], ["Si", 0.1241, 0.3783, 0.0475], ["Si", 0.1242, 0.8746, 0.0407], ["Si", 0.6306, 0.3739, 0.0436], ["Si", 0.6252, 0.8684, 0.0422], ["Si", 0.2713, 0.9791, 0.0011], ["Si", 0.267, 0.467, 0.0041], ["Si", 0.7684, 0.9633, 0.0001], ["Si", 0.7385, 0.3873, 0.9809], ["Ge", 0.9834, 0.277, 0.0019], ["Ge", 0.9725, 0.7572, 0.0039], ["Ge", 0.4681, 0.2623, 0.0108], ["Ge", 0.481, 0.7717, 0.9911], ["Si", 0.3149, 0.3873, 0.5102], ["O", 0.6093, 0.5137, 0.8415], ["Dy", 0.5764, 0.5387, 0.7142], ["O", 0.3849, 0.1985, 0.8411], ["Si", 0.212, 0.9055, 0.8042], ["O", 0.9237, 0.496, 0.5001], ["O", 0.6692, 0.2504, 0.5293], ["O", 0.5585, 0.3201, 0.6108], ["O", 0.2697, 0.7306, 0.7315], ["Si", 0.9785, 0.4559, 0.8058], ["O", 0.7315, 0.5119, 0.75], ["O", 0.2401, 0.7875, 0.8325], ["O", 0.0399, 0.7026, 0.9576], ["O", 0.1442, 0.2974, 0.6015], ["O", 0.7329, 0.1413, 0.4627], ["O", 0.1639, 0.0841, 0.6454], ["O", 0.4676, 0.1842, 0.7507], ["O", 0.6686, 0.0195, 0.5332], ["O", 0.7857, 0.3184, 0.867], ["O", 0.6188, 0.7421, 0.5592], ["O", 0.3803, 0.8856, 0.4625], ["Dy", 0.4495, 0.8306, 0.7373], ["Si", 0.7134, 0.0193, 0.5818], ["Dy", 0.7922, 0.0896, 0.7333], ["O", 0.0414, 0.3732, 0.8419], ["Dy", 0.1951, 0.2381, 0.8268], ["O", 0.9663, 0.7607, 0.8597], ["Si", 0.7313, 0.7704, 0.5882], ["O", 0.3714, 0.8909, 0.9801], ["O", 0.3623, 0.3659, 0.988], ["O", 0.8368, 0.5941, 0.9076], ["O", 0.6728, 0.1719, 0.8173], ["O", 0.0661, 0.5563, 0.7858], ["O", 0.2494, 0.7017, 0.9171], ["O", 0.8734, 0.9569, 0.7954], ["O", 0.0447, 0.0089, 0.9225], ["O", 0.6137, 0.5296, 0.5868], ["O", 0.8925, 0.7509, 0.6687], ["O", 0.1029, 0.8632, 0.7717], ["O", 0.7791, 0.3755, 0.5876], ["O", 0.6749, 0.7543, 0.6357], ["O", 0.6667, 0.4643, 0.948], ["O", 0.4356, 0.9702, 0.8718], ["O", 0.1263, 0.6967, 0.5576], ["O", 0.1994, 0.1834, 0.8967], ["Si", 0.6621, 0.4202, 0.6147], ["Dy", 0.7179, 0.7762, 0.7823], ["O", 0.9054, 0.7642, 0.754], ["O", 0.2166, 0.6964, 0.4819], ["Dy", 0.4911, 0.066, 0.806], ["O", 0.2324, 0.076, 0.965], ["O", 0.8366, 0.6765, 0.5787], ["Dy", 0.2073, 0.5747, 0.8367], ["O", 0.912, 0.263, 0.5337], ["Si", 0.5629, 0.2385, 0.7179], ["Si", 0.22, 0.2083, 0.6325], ["Si", 0.5993, 0.9988, 0.6658], ["O", 0.1818, 0.662, 0.6597], ["Dy", 0.6397, 0.6008, 0.9024], ["O", 0.3665, 0.4686, 0.6169], ["O", 0.7943, 0.9016, 0.5871], ["Si", 0.8648, 0.6638, 0.8631], ["O", 0.6068, 0.527, 0.4804], ["Dy", 0.047, 0.391, 0.5511], ["O", 0.2142, 0.2828, 0.6786], ["O", 0.8415, 0.0879, 0.8735], ["O", 0.4019, 0.3475, 0.5472], ["O", 0.6047, 0.0107, 0.6151], ["Dy", 0.8505, 0.3996, 0.7081], ["Dy", 0.0099, 0.6905, 0.6104], ["Si", 0.9635, 0.8949, 0.7619], ["Si", 0.2339, 0.6484, 0.5306], ["O", 0.6003, 0.926, 0.7725], ["O", 0.8876, 0.3944, 0.9772], ["Dy", 0.0914, 0.1357, 0.7074], ["O", 0.7686, 0.7325, 0.491], ["O", 0.6912, 0.2706, 0.7398], ["Si", 0.2971, 0.6448, 0.692], ["Dy", 0.4745, 0.6548, 0.6016], ["O", 0.0446, 0.2353, 0.9522], ["Dy", 0.7293, 0.5797, 0.5286], ["O", 0.2162, 0.2819, 0.4983], ["O", 0.536, 0.68, 0.7804], ["O", 0.6756, 0.7313, 0.7147], ["O", 0.4982, 0.354, 0.6993], ["O", 0.1907, 0.5206, 0.9661], ["O", 0.1461, 0.0118, 0.8306], ["Dy", 0.3904, 0.1312, 0.9012], ["Si", 0.7402, 0.18, 0.8623], ["O", 0.4333, 0.6688, 0.6759], ["Si", 0.1218, 0.1216, 0.933], ["O", 0.7345, 0.7203, 0.8512], ["O", 0.0894, 0.5459, 0.8953], ["Dy", 0.9326, 0.4179, 0.8991], ["O", 0.0104, 0.501, 0.6955], ["O", 0.0262, 0.5067, 0.6029], ["O", 0.906, 0.9085, 0.4565], ["O", 0.0933, 0.1059, 0.46], ["O", 0.4905, 0.4595, 0.7758], ["O", 0.3826, 0.4106, 0.466], ["Si", 0.7558, 0.7878, 0.6774], ["Dy", 0.975, 0.9552, 0.8621], ["Si", 0.4184, 0.3433, 0.5992], ["O", 0.7315, 0.2436, 0.9684], ["O", 0.7003, 0.4561, 0.6619], ["O", 0.8841, 0.5372, 0.835], ["O", 0.2647, 0.4136, 0.8076], ["O", 0.6268, 0.1599, 0.8972], ["O", 0.9001, 0.3711, 0.7769], ["Dy", 0.3811, 0.7895, 0.8817], ["O", 0.8646, 0.8666, 0.9841], ["Dy", 0.7055, 0.3803, 0.8003], ["O", 0.9125, 0.2126, 0.7051], ["Si", 0.6442, 0.1487, 0.9472], ["O", 0.6918, 0.0184, 0.9608], ["Dy", 0.3266, 0.3451, 0.744], ["Si", 0.1407, 0.625, 0.934], ["Si", 0.5036, 0.565, 0.8108], ["O", 0.5111, 0.1021, 0.4822], ["O", 0.3355, 0.9451, 0.7807], ["O", 0.4082, 0.6144, 0.846], ["O", 0.3635, 0.6699, 0.549], ["Si", 0.7916, 0.2549, 0.5591], ["O", 0.7873, 0.1399, 0.5903], ["O", 0.4859, 0.932, 0.6823], ["O", 0.3564, 0.2203, 0.6155], ["Si", 0.6418, 0.1301, 0.5024], ["O", 0.9639, 0.9858, 0.7228], ["O", 0.5194, 0.7299, 0.9386], ["O", 0.2799, 0.5085, 0.7076], ["Dy", 0.0573, 0.6622, 0.726], ["O", 0.7301, 0.938, 0.6827], ["O", 0.2218, 0.4953, 0.5241], ["O", 0.6186, 0.1305, 0.6875], ["O", 0.5072, 0.1773, 0.9628], ["Dy", 0.1598, 0.455, 0.6503], ["O", 0.1883, 0.2077, 0.7605]]}, "definitions": "The barrier for holes is the channel's valence edge less the insulator's, and that for electrons is the insulator's conduction edge less the channel's. By our own rule, the glass's valence edge passes over one filled level for every 20 anions, which in oxides usually puts it 0.2 to 0.7 eV under the highest, and with nitrogen can put it further. Its conduction edge passes over up to as many empty levels that are spread over fewer than ten atoms.", "run_times": ["r²SCAN and HSE06 on the channel's crystal in our DFT code (8 atoms): 227 s on 16 vCPUs (AMD EPYC).", "melt, quench and vibrations of the glass with PET-MAD, 6 runs (110 atoms): 1,764 to 3,794 s each on 4 vCPUs (AMD EPYC).", "r²SCAN relaxation of the glass in our DFT code, 6 runs (110 atoms): 126 to 556 s each on 16 vCPUs (AMD EPYC, Intel Xeon).", "levels of the glass in our DFT code, once with HSE06 and twice with dielectric-dependent PBE0, 6 runs (110 atoms): 210 to 660 s each on 16 vCPUs (AMD EPYC, Intel Xeon).", "melt and quench of the insulator on the channel with PET-MAD, 10 runs (225 atoms): 1,137 to 1,587 s each on 16 vCPUs (AMD EPYC).", "r²SCAN relaxation of the stack in our DFT code, 10 runs (225 atoms): 158 to 414 s each on 16 vCPUs (AMD EPYC, Intel Xeon)."]}